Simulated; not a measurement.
{"formula": "Y2Zn7In", "space_group": "P-4m2", "property": "electric field gradients and quadrupole couplings", "method": {"name": "r²SCAN", "program": "dft", "known_error": "In our tests on 74 crystals, 83 quadrupole couplings of various elements lay typically 10% from the measured ones, and within 25% four times in five, though small ones can be far off."}, "notes": ["The gradients are for atoms at rest. Vzz is the tensor's principal value of largest size. A coupling is the size of eQVzz/h, for the isotope's tabulated quadrupole moment Q (Stone, IAEA, INDC(NDS)-0833, 2021). A site's number counts its element's sites in the structure's order.", "Spin–orbit coupling is left out, which can move the gradients at and beside In. In our tests it moved some heavy elements' by next to nothing, and Bi's in Bi₂Se₃ by over half."], "caution": "Some of these results are doubtful; see the notes after them.", "structure": {"cell": {"a": 4.171, "c": 10.648}, "sites": [["Y", "2g", 0, 0.5, 0.2379], ["Zn", "1a", 0, 0, 0], ["Zn", "1b", 0.5, 0.5, 0], ["Zn", "1c", 0.5, 0.5, 0.5], ["Zn", "2g", 0, 0.5, 0.6502], ["Zn", "2g", 0, 0.5, 0.8728], ["In", "1d", 0, 0, 0.5]], "relaxed_in": "r²SCAN", "starting_structure": "a guess, made by putting other elements into a known structure and scaling its cell"}, "values": {"sites": {"Y": {"Vzz_1e21_V_per_m2": 4.01, "asymmetry": 0.2}, "Zn1": {"Vzz_1e21_V_per_m2": -1.82, "asymmetry": 0.0, "isotope": "67Zn", "quadrupole_coupling_size_MHz": 5.38, "highest_NQR_line_MHz": 1.61}, "Zn2": {"Vzz_1e21_V_per_m2": -1.66, "asymmetry": 0.0, "isotope": "67Zn", "quadrupole_coupling_size_MHz": 4.89, "highest_NQR_line_MHz": 1.47}, "Zn3": {"Vzz_1e21_V_per_m2": -2.13, "asymmetry": 0.0, "isotope": "67Zn", "quadrupole_coupling_size_MHz": 6.27, "highest_NQR_line_MHz": 1.88}, "Zn4": {"Vzz_1e21_V_per_m2": 0.41, "asymmetry": 0.25, "isotope": "67Zn", "quadrupole_coupling_size_MHz": 1.22, "highest_NQR_line_MHz": 0.361}, "Zn5": {"Vzz_1e21_V_per_m2": 0.68, "asymmetry": 0.45, "isotope": "67Zn", "quadrupole_coupling_size_MHz": 2.0, "highest_NQR_line_MHz": 0.58}, "In": {"Vzz_1e21_V_per_m2": -5.69, "asymmetry": 0.0, "Vzz_axis": "along c", "isotope": "115In", "quadrupole_coupling_size_MHz": 106, "highest_NQR_line_MHz": 17.7}}}, "ground_state": {"method": "r²SCAN", "program": "dft", "energy_above_hull_meV_per_atom": 36, "magnetic_order": "none"}, "notes_on_the_results": {"notes": ["By Löwdin's projections, In's p orbital along the axis of Vzz holds 1.15 electrons, and the two across it 1.10 each on average. These counts move charge from anions to cations, so they compare only between sites with like neighbours, and to about 0.03 electron. In our tests an imbalance of under 0.2 electron followed the gradient poorly.", "At Y, Zn1, Zn2, Zn3, Zn4 and Zn5, a coarser mesh of k-points may change the gradient by up to a quarter, or by 0.04 × 10²¹ V/m² where it is small."]}, "run_times": {"this_property": ["r²SCAN single point with electric field gradients (10 atoms, 2,250 k-points): 40 s on 16 vCPUs (Intel Xeon).", "r²SCAN single point with electric field gradients (10 atoms, 968 k-points): 62 s on 4 vCPUs (Intel Xeon).", "r²SCAN single point (10 atoms, 486 k-points): 42 s on 4 vCPUs (Intel Xeon).", "Together these used 18 vCPU-minutes."]}}